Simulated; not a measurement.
{"formula": "Sr2Ni5Cu5", "space_group": "Pmmm", "property": "electric field gradients and quadrupole couplings", "method": {"name": "r²SCAN", "program": "our DFT code", "known_error": "In our tests on 74 crystals, none a known magnet or with a U, 83 quadrupole couplings lay typically 10% from the measured ones, but small ones can be far off, and in four salts with nearly degenerate d orbitals Fe's Mössbauer splittings were mostly 1.6 to 3 times too large."}, "notes": ["The gradients are for atoms at rest. Vzz is the tensor's principal value of largest size. A coupling is the size of eQVzz/h, for the isotope's tabulated quadrupole moment Q (Stone, IAEA, INDC(NDS)-0833, 2021). A site's number counts its element's sites in the structure's order.", "The gradients are those of the magnetic state, whose order, uneven filling of the orbitals or slight distortion can give a site a gradient or an asymmetry that the structure's symmetry forbids. Where it makes a site's atoms differ, the largest is given. An NQR line leaves out the hyperfine field of that order, which would split it."], "caution": "Some of these results are doubtful; see the notes after them.", "values": {"sites": {"Sr1": {"Vzz_1e21_V_per_m2": 6.44, "asymmetry": 0.09, "isotope": "87Sr", "quadrupole_coupling_size_MHz": 47.5, "highest_NQR_line_MHz": 7.91}, "Sr2": {"Vzz_1e21_V_per_m2": 5.58, "asymmetry": 0.45, "isotope": "87Sr", "quadrupole_coupling_size_MHz": 41.1, "highest_NQR_line_MHz": 6.74}, "Ni1": {"Vzz_1e21_V_per_m2": 1.59, "asymmetry": 0.17, "isotope": "61Ni", "quadrupole_coupling_size_MHz": 6.24, "highest_NQR_line_MHz": 3.14}, "Ni2": {"Vzz_1e21_V_per_m2": 1.06, "asymmetry": 0.74, "isotope": "61Ni", "quadrupole_coupling_size_MHz": 4.16, "highest_NQR_line_MHz": 2.27}, "Ni3": {"Vzz_1e21_V_per_m2": -0.88, "asymmetry": 0.43, "isotope": "61Ni", "quadrupole_coupling_size_MHz": 3.45, "highest_NQR_line_MHz": 1.78}, "Cu1": {"Vzz_1e21_V_per_m2": 4.56, "asymmetry": 0.57, "Vzz_axis": "along b", "isotope": "63Cu", "quadrupole_coupling_size_MHz": 24.3, "highest_NQR_line_MHz": 12.8}, "Cu2": {"Vzz_1e21_V_per_m2": 4.82, "asymmetry": 0.7, "Vzz_axis": "at 89° to its shortest bond (to Ni)", "isotope": "63Cu", "quadrupole_coupling_size_MHz": 25.7, "highest_NQR_line_MHz": 13.8}}}, "structure": {"cell": {"a": 3.932, "b": 5.149, "c": 8.722}, "sites": [["Sr", "1a", 0, 0, 0], ["Sr", "1g", 0, 0.5, 0.5], ["Ni", "1d", 0.5, 0, 0.5], ["Ni", "2q", 0, 0, 0.3442], ["Ni", "2r", 0, 0.5, 0.1637], ["Cu", "1f", 0.5, 0.5, 0], ["Cu", "4v", 0.5, 0.2491, 0.2523]], "relaxed_in": "r²SCAN", "starting_structure": "a calculated one from the Alexandria database"}, "ground_state": {"method": "r²SCAN", "program": "our DFT code", "energy_above_hull_meV_per_atom": 43, "magnetic_order": "ferromagnetic", "kind_of_order_is_decided_in_this_method": false}, "notes_on_the_results": {"notes": ["By Löwdin's projections, Cu1's d orbitals hold 9.74 electrons, and dxy + dx²−y² − (dxz + dyz)/2 − dz² is −0.04, with z along the axis of Vzz; Cu2's d orbitals hold 9.75 electrons, and dxy + dx²−y² − (dxz + dyz)/2 − dz² is −0.04, with z along the axis of Vzz. These counts move charge from anions to cations, so they compare only between sites with like neighbours, and to about 0.03 electron. A positive imbalance makes Vzz more positive, but uneven p orbitals, which aren't counted, often outweigh it.", "The gradient at Ni1, Ni2 and Ni3 is less sure than the known error says. In our repeats of gradients over 0.3 × 10²¹ V/m² that passed our other checks, our DFT code's and VASP's sizes differed by over a quarter at 17 of 48 sites of Ni and 12 of 44 of Ir, against 4% of all others.", "At Sr1, Sr2, Ni1, Ni2 and Ni3, a coarser mesh of k-points may change the gradient by up to a quarter, or by 0.04 × 10²¹ V/m² where it is small.", "The remaining notes are on the crystal's structure and ground state.", "Another structure of this formula, one from Alexandria in space group Pmmm too but with its atoms arranged differently, lies 30 meV per atom below the crystal.", "The magnetic order is undecided, since the lowest states are too close to rank with confidence. DFT often gives a metal weak moments that the real one lacks, so this one's may not be real."]}, "run_times": {"this_property": ["Our DFT code, r²SCAN single point with electric field gradients, 2 runs (12 atoms, spin-polarised): 46 s (504 k-points) and 2.5 min (1,080 k-points) on 16 vCPUs.", "Our DFT code, r²SCAN single point (12 atoms, 504 k-points, spin-polarised): 2.4 min on 16 vCPUs (Intel Xeon).", "Together these used 91 vCPU-minutes."]}}